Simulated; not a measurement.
{"formula": "Zn3BeTe4", "space_group": "I-42m", "property": "point defect", "of": {"defect": "Zn on Be's site"}, "method": {"name": "r²SCAN+rVV10 supercell at one k-point, searched from several starting structures in PBEsol, corrected for its size, and set against HSE06's band edges", "program": "VASP 6.6.1, with our DFT code for the band edges and the permittivity, and pydefect 0.10.1 for the correction"}, "notes": ["Charges from +2 to −2 were calculated, in a supercell of 48 atoms whose images lie 11.2 Å apart. There, at one mean-value k-point, away from Γ, VASP relaxed 17 defect structures with PBEsol, and then, with r²SCAN+rVV10, the best at each charge that the defect held. A relaxation stops, often at its first step in the second functional, once it is predicted to gain under 4 meV more in the first or 8 meV in the second, and that gain is counted. One that runs out of steps may have up to 50 meV left. The size correction (after Kumagai and Oba) uses a static permittivity of 9.8 to 9.9 by axis.", "An electron that might trap itself beside it wasn't sought. Only the nearest neighbours are listed, so longer bonds may be left out. HSE06 often makes so wide a gap too narrow, by a few tenths of an eV or, in the widest, by over 2 eV, so levels may lie further from one edge or both than is given, and one just inside the true gap may be missed. The edges' error also passes into the formation energies of charged states, and of those with a shallow or localised carrier.", "The remaining notes are on the crystal's structure and ground state.", "The gap in r²SCAN+rVV10 is typically 20 to 30% too narrow, by our tests.", "With spin–orbit coupling a gap in r²SCAN+rVV10 is usually too narrow, so it needn't be nearer the real one than the gap without."], "values": {"host_band_gap_eV": 2.78, "stable_charges": [0], "transition_levels": [], "formation_energy_with_fermi_level_at_valence_band_top_eV": {"0": 0.04, "-1": 3.29, "-2": 5.65}, "formation_energy_with_fermi_level_in_mid_gap_eV": 0.04, "growth_for_these_energies": {"favours_the_defect": "most", "chemical_potentials_from_elements_at_0_K_eV": {"Zn": -0.15, "Be": 0.0}, "in_equilibrium_with": ["the phases into which the crystal would decompose, in its place", "solid BeTe from the Materials Project", "solid ZnTe from the Materials Project"]}}, "structure": {"cell": {"a": 5.972, "c": 11.918}, "sites": [["Zn", "2a", 0, 0, 0], ["Zn", "4d", 0, 0.5, 0.25], ["Be", "2b", 0, 0, 0.5], ["Te", "8i", 0.2368, 0.2368, 0.3802]], "relaxed_in": "r²SCAN+rVV10", "starting_structure": "a calculated one from the Alexandria database"}, "ground_state": {"method": "r²SCAN+rVV10", "program": "our DFT code", "energy_above_hull_meV_per_atom": 6, "magnetic_order": "none"}, "notes_on_the_results": {"notes": ["Aligned by the mean electrostatic potential, HSE06's valence-band top lies 0.26 eV below r²SCAN+rVV10's, and its conduction-band bottom 0.23 eV above r²SCAN+rVV10's, whose gap is 2.29 eV with the supercell's settings. These values leave out spin–orbit coupling, which narrows the ground state's gap by 0.27 eV. Unless it is said below, a deep level stays put while those edges move, so its depth changes by that edge's shift.", "The defect is neutral at every Fermi level, with no level in the gap. No negative state was found to be stable in the gap (though the crossing (0/−2) lies only 0.02 eV inside the conduction band).", "At a charge of 0, it has 4 Te at 2.61 Å, where Be had 4 Te at 2.46 Å.", "At a charge of −2 it or the atoms near it can rearrange, but the best such structure that was found misses being stable by 0.05 eV where it comes nearest: it has 3 Zn at 2.51 to 2.81 Å and 3 Te at 2.74 to 2.86 Å, where Be had 4 Te at 2.46 Å (of which 1 Te is now 4.37 Å away), and lies 2.0 Å off the site.", "These energies put the crystal 6 meV per atom above its competing phases of other formulas, which is within the functional's error, so it is taken as level with them, which narrows the chemical potentials' range or fixes them."], "on_the_method": {"known_error": "This sort of defect wasn't checked systematically, but donors' levels deeper than 0.1 eV were 0.4 eV from measured ones on average, and anion vacancies' 0.6 eV; formation energies were 0.5 eV off for Schottky and Frenkel pairs, nearly all in halides, and a like calculation of neutral oxygen vacancies was 0.8 eV off."}}, "run_times": {"this_property": ["Our DFT code, r²SCAN single point, 2 runs (8 atoms): 8 s (200 k-points) and 13 s (75 k-points) on 4 vCPUs.", "Our DFT code, r²SCAN single point with band energies, 2 runs (8 atoms, 75 k-points): 8 s (bands at 25 k-points) and 21 s (bands at 49 k-points) on 4 vCPUs.", "Our DFT code, HSE06 single point with band energies (8 atoms, 75 k-points, bands at 4 k-points): 79 s on 16 vCPUs (AMD EPYC).", "Our DFT code, r²SCAN single point with band energies (8 atoms, 5×5×5 k-mesh, bands at 4 k-points): 10 s on 4 vCPUs (AMD EPYC).", "Our DFT code, r²SCAN DFPT Γ-point phonons, permittivity and Born charges with their ground state (8 atoms, 75 k-points, 7×7×7 k-mesh for the density and further k-points of its own for the field's response): 51 s on 16 vCPUs (AMD EPYC).", "pydefect, finite-size charge corrections, 15 runs: 2 to 3 s each on 4 vCPUs (AMD EPYC), summing to 34 s.", "Its runs, timed or not, include those on the perfect crystal, and any on an element, but not those behind its hull of competing phases."]}}